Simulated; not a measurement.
{"property": "local vibrational modes of a defect", "host": "germanium", "formula": "Ge", "defect": "N on a site of Ge paired with S on a site of Ge", "symbol": "N_Ge–S_Ge", "charge": "+1", "space_group_of_the_host": "Fd-3m", "series": ["Local modes of N on a site of Ge paired with another defect, in germanium", "Local modes of N_Ge–S_Ge in germanium, by charge", "Local modes of N_Ge–S_Ge(+1) across hosts"], "method": "Every value is calculated by DFT, and not measured, in the plane-wave PAW program VASP 6.6.1, and is in the meta-GGA r²SCAN unless it's under another method's name. The cell has 64 sites, on the measured lattice (at 298 K, doi:10.1107/S0021889875010965), with a shifted 2×2×2 k-mesh, a cutoff of 500 eV and the PAW files Ge_d, N_GW_new and S_GW. Its charge has a uniform background, and its forces no correction for that. Each run began with a rough one in PBEsol, from neutral atoms, whose mismatch in charge can set off a BRMIX warning there. The form and spin that it starts from were the lowest at this charge in HSE06, in a search of many sites, shapes and spins in our DFT code, on an earlier build, in which this charge is stable for some Fermi levels. That leaves out states whose carrier spreads into the host's bands. Such a search misses a lower form in about 4% of cases. r²SCAN relaxed that start, and moved each light atom (N#1 and S#2) by ±0.02 Å along three axes. The other force constants began as the perfect supercell's in r²SCAN, with guessed springs for new bonds. Those that a local mode needs were then calculated, by further moves along it, until at least 95% of it lay along calculated moves. That analysis is by our own code. To compare methods, r²SCAN, the screened hybrid HSE06 and the GGAs PBEsol and RPBE were each set to relax the defect in a cell of 64 sites with one k-point, and to move it there along the highest of those modes, up to three (only the highest of a degenerate set), allowing for a small change in their shape. All keep that one lattice. Each method's own would change its values. There is no dispersion term, spin–orbit coupling, temperature or zero-point expansion of the lattice.", "lab_check": "For modes of heavier atoms, r²SCAN passed a check against 45 measured lines in semiconductors, with none in an oxide. It found no mode for one. Its harmonic values of the rest were 2.0% off on average and 9% at worst, and its changes between defects in one host were 8% off, with the right sign in 269 of the 270 that were over 3%. HSE06 was about 2% off, and PBEsol and RPBE 3 to 4% too low. Over both H and heavier atoms, 45 isotope shifts were 4.6% off. Most of the measured lines were read in abstracts, reviews and tables, and no mode in a gap of the host's bands was among them.", "known_error": "No larger cell was tried in this host. In silicon, a cell of this size with this k-mesh mostly gave wavenumbers up to 3% lower than one of 216 sites, and another structure for H beside Pt or Ag. Harder PAW files at 950 eV changed 115 defects' modes by 0.5% on average and 7% at most. Moving every atom changed three defects' by at most 0.2%. A mode near a band's edge can count as local in one cell and not in another, and one can be missed if it's weakly localised, above all in a gap, or if it lies mostly on a displaced neighbour. Under 1,000 cm⁻¹ HSE06's values, which come from its forces, are now and then rough. ", "definitions": "A local mode here lies outside the perfect crystal's phonon bands (over 1% above their top, or in a gap and 2.5% clear of them), and has at least 30% of its kinetic energy on the light atoms and their neighbours. The defect's other atoms may have modes of their own, which are given apart, and only where they were calculated and lie over 2% above the bands. The point group is that of the atoms within about 3 Å of the defect, to 0.05 Å. Modes that it makes degenerate are given as one, at their mean, since the cell's shape and its k-points can split them, and can lower the point group too. Wavenumbers are harmonic unless they're called anharmonic, and are for each element's commonest isotope. Whether a mode shows in infrared absorption or Raman scattering isn't calculated. A light atom's force constants and own wavenumbers are with every other atom held, along its three principal axes, and aren't lines of a spectrum. Its quartiles are those of the wavenumbers among which its kinetic energy along that axis is shared once all atoms move. Inside the host's bands these are rough, since they rest mostly on the perfect crystal's force constants, and are no sharp lines. A small v is a vacancy.", "structure_in_r²SCAN": {"shape": "One N lies 0.65 Å from a 4-fold site of Ge, with 3 Ge at 1.94 Å. One S lies on a 4-fold site of Ge, with 3 Ge at 2.40 Å. Those two atoms are 3.30 Å apart.", "point_group": "C3v", "atoms_Å": {"N#1": "0.000 0.000 0.000", "S#2": "-1.907 1.906 -1.906", "Ge#3": "0.924 1.438 0.924", "Ge#4": "-1.439 -0.925 0.925", "Ge#5": "0.924 -0.924 -1.438", "Ge#6": "-3.263 3.263 -0.456", "Ge#7": "-3.263 0.457 -3.263", "Ge#8": "-0.457 3.263 -3.263"}, "largest_force_left_eV/Å": 0.007}, "electrons_in_r²SCAN": {"net_spin_μB": 0, "least_gap_within_one_spin_at_the_k_point_eV": 0.34, "energies_of_other_net_spins_above_it_unrelaxed_with_64_sites_and_one_k_point_eV": {"2 μB": 0.72}}, "top_of_the_host's_phonon_bands_in_r²SCAN": "297 cm⁻¹, from the force constants of a perfect cell of 216 sites.", "local_modes": [{"r²SCAN_wavenumber_cm⁻¹": 573, "degeneracy": 2, "split_in_this_cell_into_cm⁻¹": [574, 572], "lies": "93% above the host's phonon bands", "shares_of_its_kinetic_energy": {"N#1": 0.92, "Ge#3": 0.03, "Ge#4": 0.03, "Ge#5": 0.03}, "isotopes_in_r²SCAN": [{"change": "¹⁵N in place of ¹⁴N at N#1", "wavenumber_cm⁻¹": 555, "shift_cm⁻¹": -17.9}], "by_method_with_64_sites_and_one_k_point_cm⁻¹": {"r²SCAN": 585, "HSE06": 602, "PBEsol": 574, "RPBE": 568}, "methods'_range_as_%_of_their_mean": 5.9}], "light_atoms_in_r²SCAN": [{"atom": "N#1", "neighbours_Å": {"Ge#3": 1.943, "Ge#5": 1.944, "Ge#4": 1.944}, "principal_axes": [{"axis": "-0.08 -0.74 -0.66", "force_constant_eV/Å²": 15.7, "own_wavenumber_cm⁻¹": 553, "quartiles_cm⁻¹": [570, 570, 570]}, {"axis": "0.81 0.34 -0.48", "force_constant_eV/Å²": 15.7, "own_wavenumber_cm⁻¹": 551, "quartiles_cm⁻¹": [570, 570, 570]}, {"axis": "0.58 -0.58 0.58", "force_constant_eV/Å²": 3.19, "own_wavenumber_cm⁻¹": 249, "quartiles_cm⁻¹": [200, 240, 290]}]}, {"atom": "S#2", "neighbours_Å": {"Ge#7": 2.405, "Ge#6": 2.405, "Ge#8": 2.405}, "principal_axes": [{"axis": "0.81 0.30 -0.50", "force_constant_eV/Å²": 7.52, "own_wavenumber_cm⁻¹": 253, "quartiles_cm⁻¹": [240, 260, 290]}, {"axis": "-0.11 -0.76 -0.64", "force_constant_eV/Å²": 7.51, "own_wavenumber_cm⁻¹": 253, "quartiles_cm⁻¹": [240, 270, 290]}, {"axis": "0.58 -0.57 0.58", "force_constant_eV/Å²": 4.58, "own_wavenumber_cm⁻¹": 197, "quartiles_cm⁻¹": [140, 200, 230]}]}], "bonds_by_method_with_64_sites_and_one_k_point_Å": {"mean from N#1 to Ge#3, Ge#5 and Ge#4": {"r²SCAN": 1.949, "HSE06": 1.938, "PBEsol": 1.944, "RPBE": 1.956}, "mean from S#2 to Ge#7, Ge#6 and Ge#8": {"r²SCAN": 2.405, "HSE06": 2.397, "PBEsol": 2.405, "RPBE": 2.407}}, "host_crystal": {"primitive_cell_Å": ["0.0000 2.8289 -2.8289", "-2.8285 -2.8288 0.0000", "0.0000 2.8289 2.8289"], "supercell_matrices": {"64 sites": [[2, 4, 2], [2, 0, 2], [2, 0, -2]]}}, "run_times": ["r²SCAN relaxation, force constants and local modes, in VASP, in the small cell, on a 2×2×2 k-mesh (64 atoms): 12,057 s on 32 vCPUs (AMD EPYC).", "r²SCAN relaxation and displacements, in VASP, in the small cell (64 atoms): 1,252 s on 16 vCPUs (AMD EPYC).", "HSE06 relaxation and displacements, in VASP, in the small cell (64 atoms): 1,750 s on 32 vCPUs (AMD EPYC).", "PBEsol relaxation and displacements, in VASP, in the small cell (64 atoms): 1,463 s on 16 vCPUs (AMD EPYC).", "RPBE relaxation and displacements, in VASP, in the small cell (64 atoms): 530 s on 16 vCPUs (AMD EPYC).", "r²SCAN single point at another spin, in VASP, in the small cell (64 atoms): 195 s on 32 vCPUs (AMD EPYC)."]}